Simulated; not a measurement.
{"formula": "SrInAlF6", "space_group": "P312", "property": "Bader charges", "method": {"name": "r²SCAN, with Bader's analysis of the density", "program": "our DFT code", "known_error": "In our tests on over 100 crystals, our DFT code's and VASP's mean charges of an element differed by 0.01 e in the median, and by about 0.3 e at most, in perchlorates, where our DFT code's match a calculation with all the electrons."}, "notes": ["A Bader charge is not an oxidation state: in a salt it's usually smaller, and in an alloy it also counts how the atoms share the space.", "Our own script averages the atoms' charges, and gives any maximum of the density on a bond between two like atoms of a non-metal or metalloid to those atoms.", "The remaining notes are on the crystal's structure and ground state.", "The gap of a halide in r²SCAN is typically 25 to 35% too narrow, by our tests."], "values": {"mean_charges_e": {"Sr": 1.73, "In": 0.97, "Al": 2.63, "F": -0.89}, "mean_basin_volumes_Å3": {"Sr": 18.0, "In": 31.6, "Al": 3.0, "F": 16.9}}, "structure": {"cell": {"a": 5.836, "c": 5.395}, "sites": [["Sr", "1a", 0, 0, 0], ["In", "1d", "1/3", "2/3", 0.5], ["Al", "1e", "2/3", "1/3", 0], ["F", "6l", 0.4063, 0.0798, 0.8085]], "relaxed_in": "r²SCAN", "starting_structure": "a calculated one from the Alexandria database"}, "ground_state": {"method": "r²SCAN", "program": "our DFT code", "energy_above_hull_meV_per_atom": 128, "magnetic_order": "none"}, "notes_on_the_results": {"notes": ["The basins leave out 3% of the cell, where the density is under 0.001 electrons per bohr³."]}, "run_times": {"this_property": ["Our DFT code, r²SCAN single point with Bader charges (9 atoms, 7×7×7 k-mesh): 15 s on 4 vCPUs (AMD EPYC)."]}}